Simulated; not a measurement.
{"material": "amorphous AlLaO₃ on 4H-SiC", "family": "amorphous insulators on GaN and silicon carbide", "design": {"channel": "4H-SiC", "host": "La", "guest": "Al", "share": 0.5, "nitrogen": 0}, "what": "band alignment of amorphous AlLaO₃ on 4H-SiC(0001)", "method": "The line-up is the mean of 10 stacks in r²SCAN, and the insulator's edges are the median of 6 vibrating cells in dielectric-dependent PBE0. All were quenched with the learned potential PET-MAD. The channel's edges are HSE06's, with spin–orbit coupling. The code is our DFT code, but for the channel's lattice and spin–orbit shift and the permittivity, which are VASP's. The interfaces are abrupt, with no interlayer. A stack has a gap if r²SCAN gives it over 0.3 eV at its one k-point. The others are averaged in, and the barriers are unsound if they are the majority. The optical permittivity is from r²SCAN in VASP.", "check_against_measurements": {"summary": "Barriers for holes were compared with 18 photoemission values from three groups, mostly of simple oxides on GaN. A change of insulator within one group's values was 0.63 eV off, against 1.03 eV for predicting no change, but among the metal oxides alone it was hardly better than predicting no change. Barriers for electrons failed the same check (1.6 eV off, no better than no change), and oxynitrides, the interface's own dipole and the other properties are unchecked.", "properties": {"barrier for holes": {"bar": "missed, with an error in a change of 0.63 eV, where 0.5 was allowed and predicting no change gives 1.03", "least_change_taken_as_resolved": "0.65 eV"}}, "failed": {"barrier for electrons": "an error in a change of 1.63 eV, against a bar of 0.50 and 1.60 for predicting no change"}}, "caveats": ["The hybrid's gaps of these glasses can miss those of real films by about 2 eV either way. Silica's is 9.9 eV against a measured 8.9 (Afanas'ev and Stesmans, 2000), and MgO's barriers on GaN are 2.3 eV for holes and 0.1 for electrons, against a measured 1.2 and 2.8 (Supardan and colleagues, 2019)."], "caution": "Some of these results are doubtful; see the notes after them.", "against_photoemission": "This very pair wasn't compared. In the check's Al₂O₃ on 4H-SiC, the insulator's conduction edge over the channel's valence edge is 0.82 eV below one group's measured value, and the barrier for holes is 0.71 eV above one group's measured value. In the check's Al₂Hf₂O₇ on 4H-SiC, the insulator's conduction edge over the channel's valence edge is 0.24 eV below one group's measured value, and the barrier for holes is 1.01 eV above one group's measured value. This design may miss by another amount.", "percent_of_stacks_with_a_gap": 100.0, "channel_gap_ev": 3.137, "values": {"electron_barrier_ev": 0.792, "hole_barrier_ev": 2.217, "insulator_gap_ev": 6.146, "density_g_cm3": 4.78, "optical_permittivity": 3.421}, "standard_errors_of_sampling": {"electron_barrier_ev": 0.099, "hole_barrier_ev": 0.105, "insulator_gap_ev": 0.062, "density_g_cm3": 0.065, "optical_permittivity": 0.039}, "definitions": "The barrier for holes is the channel's valence edge less the insulator's, and that for electrons is the insulator's conduction edge less the channel's. By our own rule, the glass's valence edge passes over one filled level for every 20 anions, which in oxides usually puts it 0.2 to 0.7 eV under the highest, and with nitrogen can put it further. Its conduction edge passes over up to as many empty levels that are spread over fewer than ten atoms.", "notes_on_the_results": {"known_limit": "Against 12 measured cases on GaN and SiC, ten of this method's conduction edges were within about 0.8 eV, as often high as low. MgO's was about 3 eV too low, and that of an oxide of Al and Ti 1.5 eV too high. So a change in the barrier for electrons between insulators was no better than predicting none. "}, "run_times": ["r²SCAN and HSE06 on the channel's crystal in our DFT code (8 atoms): 8 s on 16 vCPUs (Intel Xeon).", "melt, quench and vibrations of the glass with PET-MAD, 6 runs (105 atoms): 854 to 948 s each on 4 vCPUs (Intel Xeon).", "r²SCAN relaxation of the glass in our DFT code, 6 runs (105 atoms): 147 to 746 s each on 16 vCPUs (AMD EPYC, Intel Xeon).", "levels of the glass in our DFT code, once with HSE06 and twice with dielectric-dependent PBE0, 6 runs (105 atoms): 318 to 396 s each on 16 vCPUs (AMD EPYC, Intel Xeon).", "melt and quench of the insulator on the channel with PET-MAD, 10 runs (280 atoms): 1,073 to 2,052 s each on 16 vCPUs (AMD EPYC, Intel Xeon).", "r²SCAN relaxation of the stack in our DFT code, 10 runs (376 atoms): 181 to 873 s each on 16 vCPUs (AMD EPYC, Intel Xeon)."]}